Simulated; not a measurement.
{"formula": "BaS3O9", "space_group": "P2_1", "property": "band gap", "method": {"name": "HSE06, without phonons or spin–orbit coupling, but for the values that name the coupling", "program": "dft"}, "notes": ["Coordinates of k are in the reciprocal axes of the conventional cell."], "caution": "The crystal's structure or ground state is in some doubt; see the notes after the results.", "values": {"band_gap_eV": 4.77, "gap_type": "indirect, but nearly direct", "valence_top_at": "zone-boundary point k = (0.5, 0, 0)", "conduction_bottom_at": "Γ", "least_direct_gap_eV": 4.8, "least_direct_gap_at": "Γ", "band_gap_with_spin_orbit_eV": 4.77}, "structure": {"cell": {"a": 8.088, "b": 7.867, "c": 7.592, "beta": 121.82}, "sites": [["Ba", "2a", 0.2745, 0, 0.3227], ["S", "2a", 0.1066, 0.136, 0.7299], ["S", "2a", 0.2145, 0.5145, 0.2502], ["S", "2a", 0.3748, 0.5221, 0.8743], ["O", "2a", 0.0718, 0.4971, 0.3401], ["O", "2a", 0.0903, 0.5546, 0.0325], ["O", "2a", 0.0181, 0.3013, 0.7036], ["O", "2a", 0.3081, 0.6905, 0.795], ["O", "2a", 0.166, 0.0966, 0.5864], ["O", "2a", 0.2503, 0.0945, 0.944], ["O", "2a", 0.3083, 0.3498, 0.2993], ["O", "2a", 0.3533, 0.6497, 0.3688], ["O", "2a", 0.4278, 0.4149, 0.7565]], "relaxed_in": "r²SCAN", "starting_structure": "a calculated one from the Alexandria database"}, "ground_state": {"method": "r²SCAN", "program": "dft", "energy_above_hull_meV_per_atom": 3, "band_gap_eV": 3.41, "magnetic_order": "none"}, "notes_on_the_results": {"notes": ["Spin–orbit coupling doesn't change the gap in r²SCAN on this structure, and so is taken not to change HSE06's.", "The remaining notes are on the crystal's structure and ground state.", "The crystal's relaxation moved far from the starting structure."], "on_the_method": {"known_error": "In our tests on crystals other than halides to which it gave 4 to 6 eV, HSE06 missed 14 measured band gaps by 0.4 eV on average, nearly always too narrow, and 28 edges of absorption by as much, either way."}}, "run_times": {"this_property": ["HSE06 single point with band energies (26 atoms, 20 k-points, bands at 6 k-points): 43 s on 16 vCPUs (AMD EPYC).", "r²SCAN+SOC single point with band energies (26 atoms, 3×3×3 k-mesh, with a search for the band edges over many further k-points): 2.1 min on 16 vCPUs (AMD EPYC).", "Together these used 46 vCPU-minutes.", "Of these, the runs added for a study of the band edges with spin–orbit coupling (methods run: r²SCAN+SOC) used 34 vCPU-minutes.", "A calculation may also rest on runs that weren't added for it."]}}